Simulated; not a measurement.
{"formula": "GdBiO3", "space_group": "Cm", "property": "surface energy and band edges", "of": {"face": "(3 1 0)", "terminations": ["half a plane of O, with O at 0.51 Å and Bi at 0.63 Å beneath it as cut", "half a plane of O, with Gd at 0.45 Å beneath it as cut"]}, "method": {"name": "r²SCAN on a slab", "program": "dft"}, "notes": ["The cut leaves half of one plane on each side, and a face that ends in a whole plane can have very different values.", "The cut breaks 8.1 Gd–O (2.24 to 2.42 Å) and 2.4 Bi–O (2.12 to 2.15 Å) bonds per nm², for the two new faces together.", "The slab's two sides differ, so its energy and stress are their means, and any pair of numbers is in the order of the terminations.", "The slab is bare and stoichiometric. A learned potential (PET-OMat, with Tb for Gd) chose its cut.", "The values leave out spin–orbit coupling.", "The remaining notes are on the crystal's structure and ground state.", "With spin–orbit coupling a gap in r²SCAN is usually too narrow, so it needn't be nearer the real one than the gap without.", "r²SCAN can choose the wrong magnetic order, or give one to a crystal that really has none."], "caution": "Some of these results are doubtful; see the notes after them.", "structure": {"cell": {"a": 8.934, "b": 8.694, "c": 4.452, "beta": 89.48}, "sites": [["Gd", "4b", 0, 0.2441, 0], ["Bi", "2a", 0.1872, 0, 0.5162], ["Bi", "2a", 0.7133, 0, 0.64], ["O", "2a", 0.1074, 0, 0.9812], ["O", "2a", 0.4974, 0, 0.856], ["O", "4b", 0.0345, 0.1859, 0.4924], ["O", "4b", 0.2593, 0.3202, 0.9395]], "relaxed_in": "r²SCAN", "starting_structure": "a calculated one from the Alexandria database", "slab": {"atoms": 120, "thickness_A": 16.9, "surface_cell": {"a": 8.9, "b": 13.78, "gamma": 90.2}}}, "values": {"mean_surface_energy_J_per_m2": null, "ionisation_energy_eV": null, "electron_affinity_eV": null}, "ground_state": {"method": "r²SCAN", "program": "dft", "energy_above_hull_meV_per_atom": 72, "magnetic_order": "antiferromagnetic"}, "notes_on_the_results": {"notes": ["As cut, the slab has an electric field inside, from a polar cut or from charge that passes between its sides, and it wasn't relaxed. Another termination of this face needn't have one. Such a field tilts a slab's levels, and makes its energy depend on its thickness. So its figures are unreliable, and none is given as a value.", "The remaining notes are on the crystal's structure and ground state.", "Without spin–orbit coupling, a wide gap in r²SCAN of an oxide of Bi is typically within about 10% of the measured edge of absorption."], "on_the_method": {"known_error": "None applies, since it gives no value."}}, "run_times": {"this_property": ["The learned potential PET-OMat, first guess at the structure, which DFT may not use (20 atoms): 10 s on 4 vCPUs (AMD EPYC).", "The learned potential PET-OMat, screening and relaxations of candidate slabs, 6 runs (at most 96 atoms): from 1.7 min to 8.1 min (both of those: 1 face) on 16 vCPUs (AMD EPYC), summing to 25 min.", "r²SCAN single point, 22 runs (spin-polarised): from 12 s (20 atoms, 48 k-points) to 50 min (60 atoms, 81 k-points, cell with vacuum) on 16 vCPUs (AMD EPYC), summing to 1.9 h.", "r²SCAN single point, 2 runs (120 atoms, 28 k-points, spin-polarised, cell with vacuum): 7.2 to 27 min each on 32 vCPUs (Intel Xeon).", "r²SCAN relaxation in a fixed cell, 2 runs (4 k-points, spin-polarised, cell with vacuum): 2.2 min (60 atoms, 7 steps) and 2.5 min (100 atoms, 6 steps) on 16 vCPUs (AMD EPYC).", "r²SCAN single point with band energies (100 atoms, 9 k-points, bands at 20 k-points, spin-polarised, cell with vacuum): 7.5 min on 16 vCPUs (AMD EPYC).", "r²SCAN single point with band energies, 2 runs (20 atoms, bands at 1 k-point, spin-polarised): 18 s (18 k-points) and 26 s (30 k-points) on 4 vCPUs (AMD EPYC).", "HSE06 single point with band energies (20 atoms, 18 k-points, bands at 4 k-points, spin-polarised): 87 s on 16 vCPUs (AMD EPYC).", "HSE06 single point (60 atoms, 4 k-points, spin-polarised, cell with vacuum): 4.2 min on 16 vCPUs (AMD EPYC).", "Together these used 60 vCPU-hours.", "These runs were for 7 cuts of its faces together."]}}